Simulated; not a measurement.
{"formula": "Sr2Mg3H10", "space_group": "C2/m", "property": "Bader charges", "method": {"name": "r²SCAN, with Bader's analysis of the density", "program": "our DFT code", "known_error": "In our tests on over 100 crystals, our DFT code's and VASP's mean charges of an element differed by 0.01 e in the median, and by about 0.3 e at most, in perchlorates, where our DFT code's match a calculation with all the electrons."}, "notes": ["Sites are numbered by element in the order of the structure's list, and are given only where an element's atoms differ by 0.05 e or more.", "A Bader charge is not an oxidation state: in a salt it's usually smaller, and in an alloy it also counts how the atoms share the space.", "Our own script averages the atoms' charges, and gives any maximum of the density on a bond between two like atoms of a non-metal or metalloid to those atoms.", "The remaining notes are on the crystal's structure and ground state.", "The gap in r²SCAN is typically 20 to 30% too narrow, by our tests."], "structure": {"cell": {"a": 17.508, "b": 5.68, "c": 7.419, "beta": 111.31}, "sites": [["Sr", "4i", 0.1161, 0, 0.7211], ["Sr", "4i", 0.2196, 0, 0.3145], ["Mg", "4g", 0, 0.2428, 0], ["Mg", "4i", 0.3251, 0, 0.9805], ["Mg", "4i", 0.4247, 0, 0.5515], ["H", "4e", 0.25, 0.25, 0], ["H", "4h", 0, 0.2695, 0.5], ["H", "4i", 0.0157, 0, 0.1886], ["H", "4i", 0.262, 0, 0.7124], ["H", "4i", 0.3645, 0, 0.2574], ["H", "4i", 0.4791, 0, 0.8224], ["H", "8j", 0.1134, 0.2291, 0.0277], ["H", "8j", 0.1534, 0.2561, 0.4825]], "relaxed_in": "r²SCAN", "starting_structure": "a calculated one from the Materials Project"}, "values": {"mean_charges_e": {"Sr": 1.53, "Mg": 1.66, "H": -0.81}, "charges_of_unlike_sites_e": {"H1": -0.81, "H2": -0.81, "H3": -0.81, "H4": -0.77, "H5": -0.8, "H6": -0.85, "H7": -0.82, "H8": -0.78}, "mean_basin_volumes_Å3": {"Sr": 18.6, "Mg": 5.6, "H": 11.8}}, "ground_state": {"method": "r²SCAN", "program": "our DFT code", "energy_above_hull_meV_per_atom": 1, "magnetic_order": "none"}, "run_times": {"this_property": ["Our DFT code, r²SCAN single point with Bader charges (30 atoms, 120 k-points): 7 s on 16 vCPUs (AMD EPYC)."]}}